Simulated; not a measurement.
{"formula": "La6P2TeSe3", "space_group": "C2/m", "property": "band gap", "method": {"name": "HSE06, without phonons or spin–orbit coupling, but for the values that name the coupling", "program": "dft", "known_error": "In our tests HSE06 closed several narrow gaps, of up to 0.3 eV, and an optical one of 0.75 eV. A zero can also be false where the real crystal has a lower symmetry."}, "notes": ["The calculation keeps the crystal's symmetry, so it could miss a gap that needs orbitals or charges to order, or atoms to pair."], "structure": {"cell": {"a": 18.883, "b": 4.324, "c": 8.714, "beta": 103.06}, "sites": [["La", "4i", 0.1712, 0, 0.5747], ["La", "4i", 0.1735, 0, 0.1036], ["La", "4i", 0.4927, 0, 0.7318], ["P", "4i", 0.3323, 0, 0.6653], ["Te", "2a", 0, 0, 0], ["Se", "2c", 0, 0, 0.5], ["Se", "4i", 0.3376, 0, 0.1656]], "relaxed_in": "r²SCAN+rVV10", "starting_structure": "a calculated one from the Alexandria database"}, "values": {"band_gap_eV": 0.0, "band_gap_with_spin_orbit_eV": 0.0}, "ground_state": {"method": "r²SCAN+rVV10", "program": "dft", "energy_above_hull_meV_per_atom": 21, "band_gap_eV": 0.0, "band_gap_with_spin_orbit_eV": 0.0, "magnetic_order": "none"}, "notes_on_the_results": {"notes": ["When HSE06 is made self-consistent with spin–orbit coupling, there is still no gap."]}, "run_times": {"this_property": ["HSE06 single point with band energies (12 atoms, 60 k-points, bands at 13 k-points): 51 s on 16 vCPUs (AMD EPYC).", "r²SCAN+SOC single point with band energies (12 atoms, 96 k-points, with a search for the band edges over many further k-points): 1.8 min on 16 vCPUs (AMD EPYC).", "HSE06+SOC single point with band energies (12 atoms, 60 k-points, bands at 5 k-points): 8.2 min on 16 vCPUs (AMD EPYC).", "r²SCAN single point (12 atoms, 36 k-points): 14 s on 4 vCPUs (AMD EPYC).", "r²SCAN single point (12 atoms, 288 k-points): 16 s on 16 vCPUs (AMD EPYC).", "r²SCAN single point with band energies (12 atoms, 162 k-points, bands at 204 k-points): 27 s on 16 vCPUs (AMD EPYC).", "Together these used 3.1 vCPU-hours."]}}